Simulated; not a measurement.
{"material": "amorphous SiO₂/largely crystalline HfO₂ with an oxide layer of 50% Mg and 50% Nb, at 10.9×10¹⁴ cations/cm²", "family": "thinner and thicker dipole layers between amorphous silica and largely crystalline hafnia", "design": {"dopant": "Mg", "codopant": "Nb", "share": 50, "cations": 12}, "added_cations_1e14_per_cm2": {"Mg": 5.44, "Nb": 5.44}, "method": "Learned potentials made this structure. NEP89 quenched the two films, and PET-MAD relaxed them, and then, with every mass set to 25 u, melted the middle of the stack at 5000 K, held it at 3200 K for 4.5 ps, cooled it to 1400 K in 9 ps and then to 100 K, and relaxed it. r²SCAN at 500 eV (PAW, Γ point, dipole correction) then relaxed it for up to 12 steps, towards 0.12 eV/Å. Atoms tagged 0 stayed where the potentials put them, and those tagged 2 moved as one body. The undoped stacks' and crystalline oxides' values were calculated beforehand in the DFT code, with the same PAW files. A threshold shift is the vacuum step of a blank, which is the same stack with a layer of HfO₂, less this stack's. The blank's layer has as many cations as this one. What HSE06 adds to the blank is taken from a blank with eight. No cell was tested for whether bonds still join the silica to the hafnia.", "check_against_measurements": "At this dose the method failed its check. With La, Al and Y, mean shifts from the blank were 0.37 V off, where predicting no shift gives 0.29, though the three came out in the measured order. From the stack with no layer, which wasn't the check's zero, they were 0.20 V off. The measured values were interpolated or scaled from other doses, and the other elements and quantities are unchecked at this one. Measured with Mg alone, in other stacks: −0.2 V (Ritzenthaler et al., ICICDT 2015) and −0.5 V (Sato et al., VLSI Symposium 2008), both at unknown doses. No measured shift was compared for Nb.", "limits": "There is no silicon channel, gate metal or fixed charge, and the layer was put at the interface by hand. The potentials have no explicit long-range electrostatics. PET-MAD's energies favour large dipoles more than r²SCAN's do, so it probably exaggerates differences between layers. The slab's free faces can set its gap. The melt's height is fixed by an assumed volume for each oxide, which the added thickness mostly repeats.", "note": "This is one small glass. Its step scatters from glass to glass by 0.6 to 1.2 V, depending on the layer, so only the mean of many is a prediction. A state's shares are as the DFT code divides it among the atoms, and another division would give other shares.", "zero_of_the_shifts": "The blank only adds HfO₂ to HfO₂, which should shift nothing, yet its vacuum step lies 0.41 ± 0.05 V from that of the stack with no layer, for an unknown cause. So the zero of these shifts is unsure by about that much, and those from the blank were mostly more negative than the measured ones. This layer's mean shift is negative from the blank and positive from the stack with no layer, so the calculation doesn't show which way it moves a threshold.", "threshold_shift_of_all_cells_V": {"mean": -0.16, "standard_error": 0.075, "cells": 128, "mean_from_the_stack_with_no_layer": 0.25}, "r2SCAN": {"vacuum_step_hafnia_less_silica_eV": -0.541, "slab_gap_eV": 3.272, "highest_filled_state_shares": {"Si": 0.0, "O": 0.95, "Hf": 0.04, "Mg": 0.0, "Nb": 0.0}, "lowest_empty_state_shares": {"Si": 0.01, "O": 0.31, "Hf": 0.01, "Mg": 0.01, "Nb": 0.65}, "threshold_shift_V": -0.199, "largest_force_left_eV_per_angstrom": 0.085, "dopants": {"Mg": {"effective_coordination_number": 4.39, "oxygen_bond_angstrom": 2.031, "share_of_its_oxygens_on_Si": 0.28, "share_of_its_oxygens_on_Hf": 0.68}, "Nb": {"effective_coordination_number": 4.82, "oxygen_bond_angstrom": 1.921, "share_of_its_oxygens_on_Si": 0.33, "share_of_its_oxygens_on_Hf": 0.44}}, "Si_O_Si_bridges": 41, "oxygens_on_one_Si": 14, "O_O_bonds": 0}, "structure_from_the_learned_potentials": {"cell_angstrom": [10.5, 10.5, 31.0], "elements": "Si O O Si Si Si Si O O Si Si O Si O O O O O O Si O O Si O O O O Si O Si O Si O O O O O O Si O O O Si O Si O Si Si O Si O Si Si O O Si O O O O O O O Si O Si O O O O O O O O O O Hf O O O O O O Hf Hf O Hf Hf Hf Hf O Hf O O Hf Hf Hf O O O O O O Hf Hf O O O O O O O Hf O O Hf O O O O O Hf O Hf O O O O O O O Hf O Hf O Hf Hf O O O Hf O Hf Hf Mg O O Nb Mg O O O O Nb Nb Mg O O O Mg Mg O O O Nb O O O O Nb Mg O O Nb O O O", "tags": "111001111100101010001101100110101000101010111000011100101001101101110101111211211211111112111211211121221121112122111221211122121221121121112211111111111111111111111111111111111", "positions_angstrom": [[8.528, 3.311, 13.925], [3.283, 4.943, 10.45], [3.182, 6.503, 12.61], [3.596, 3.694, 6.597], [5.059, 10.08, 8.417], [6.684, 4.459, 11.946], [2.437, 2.608, 14.506], [8.702, 10.0, 12.043], [0.809, 10.084, 12.025], [3.149, 6.442, 11.042], [6.963, 6.134, 8.184], [6.933, 4.547, 8.475], [10.044, 9.59, 11.137], [4.485, 0.013, 5.206], [3.57, 9.597, 14.733], [4.47, 0.942, 7.721], [3.428, 9.547, 12.172], [0.477, 1.61, 7.864], [4.698, 9.013, 7.269], [1.615, 8.083, 7.056], [1.579, 1.132, 14.316], [10.168, 5.946, 9.333], [4.222, 6.594, 6.55], [0.345, 5.472, 11.834], [7.686, 3.847, 10.801], [10.227, 4.294, 7.206], [6.672, 10.283, 8.583], [1.016, 8.072, 15.747], [5.26, 0.854, 11.74], [5.058, 1.201, 6.204], [9.826, 3.325, 12.973], [3.952, 9.093, 5.805], [9.997, 10.369, 9.71], [4.401, 7.62, 5.269], [2.312, 8.982, 5.847], [0.42, 6.954, 6.983], [9.956, 7.965, 11.026], [8.428, 6.353, 7.482], [3.021, 3.722, 9.477], [5.656, 6.439, 7.292], [4.418, 7.177, 10.333], [4.059, 3.789, 8.145], [4.778, 9.833, 11.36], [3.412, 2.421, 10.418], [7.174, 3.239, 9.362], [4.502, 2.638, 5.753], [7.608, 0.792, 7.684], [0.862, 3.185, 7.681], [8.03, 2.126, 8.556], [5.945, 7.257, 10.807], [9.284, 1.302, 16.818], [0.295, 6.61, 10.663], [9.959, 5.845, 7.722], [2.048, 3.235, 6.581], [5.998, 8.736, 11.563], [10.395, 0.1, 8.118], [6.903, 7.095, 9.509], [1.39, 3.783, 9.108], [3.802, 5.15, 5.948], [4.348, 9.84, 9.808], [4.086, 8.948, 17.246], [8.996, 0.065, 7.255], [1.857, 3.74, 13.434], [4.917, 2.285, 11.019], [0.916, 9.347, 7.857], [0.448, 4.524, 13.143], [5.85, 2.402, 9.713], [6.13, 10.131, 14.31], [6.688, 1.162, 6.368], [1.808, 7.109, 10.398], [2.917, 7.122, 7.465], [7.411, 4.351, 13.38], [3.893, 10.259, 21.998], [8.122, 7.18, 19.356], [9.277, 9.737, 20.994], [6.774, 0.286, 25.794], [2.411, 9.538, 18.261], [7.61, 6.112, 15.564], [8.704, 6.062, 24.153], [8.85, 1.801, 21.291], [3.964, 2.238, 14.361], [9.968, 4.022, 23.412], [8.989, 3.702, 15.404], [7.321, 10.466, 21.098], [2.388, 4.942, 17.023], [3.078, 5.933, 18.551], [2.538, 2.242, 19.753], [7.167, 6.168, 20.919], [0.184, 2.401, 22.434], [5.302, 5.862, 24.663], [0.389, 6.018, 20.368], [5.483, 2.354, 22.808], [8.769, 4.862, 17.684], [3.614, 9.454, 24.621], [4.737, 8.704, 21.111], [10.379, 5.963, 22.775], [7.64, 7.64, 23.447], [3.792, 2.413, 21.613], [1.901, 2.996, 16.006], [3.418, 5.192, 20.91], [6.686, 4.864, 25.637], [1.142, 8.011, 18.831], [0.406, 7.563, 23.917], [5.534, 9.905, 24.603], [2.345, 6.837, 20.316], [6.747, 8.571, 21.818], [7.448, 2.729, 23.704], [6.348, 6.142, 22.854], [4.26, 2.996, 18.926], [3.484, 7.534, 22.218], [2.026, 2.525, 23.538], [0.84, 8.172, 21.442], [2.778, 0.597, 23.366], [6.1, 7.933, 24.773], [6.3, 4.342, 20.739], [9.91, 7.992, 19.883], [1.278, 3.544, 21.16], [6.419, 0.318, 22.986], [4.66, 4.149, 23.64], [8.938, 7.191, 21.858], [3.548, 6.594, 25.165], [2.914, 4.128, 22.478], [8.754, 4.673, 20.625], [9.985, 0.789, 19.571], [8.583, 9.32, 24.064], [9.927, 0.854, 23.508], [7.832, 0.686, 19.138], [8.939, 2.449, 25.743], [3.346, 8.502, 19.748], [1.875, 5.688, 23.131], [4.494, 1.34, 24.19], [10.371, 4.556, 19.037], [9.516, 2.732, 19.08], [8.216, 0.978, 24.624], [6.376, 3.521, 15.935], [10.292, 9.3, 22.849], [8.34, 4.105, 24.838], [6.884, 2.97, 18.546], [1.0, 0.982, 21.056], [6.286, 1.806, 20.891], [2.498, 7.721, 23.921], [1.493, 9.652, 23.669], [5.507, 1.328, 18.792], [8.125, 10.251, 17.217], [8.194, 3.001, 17.064], [1.335, 9.508, 16.485], [0.044, 5.45, 14.421], [5.119, 8.963, 15.726], [4.715, 4.934, 19.43], [5.801, 5.704, 17.751], [1.109, 8.508, 14.141], [5.53, 6.928, 20.065], [5.36, 3.512, 11.995], [2.105, 9.951, 13.477], [7.729, 3.084, 20.187], [6.41, 7.529, 18.381], [0.494, 5.444, 17.278], [6.782, 8.708, 16.848], [2.141, 6.902, 15.906], [3.382, 6.481, 14.434], [5.62, 1.845, 15.184], [10.011, 7.531, 16.07], [1.63, 3.62, 18.576], [6.124, 0.809, 16.906], [7.848, 10.456, 13.668], [6.333, 6.029, 11.798], [9.543, 9.514, 18.459], [1.202, 0.865, 18.443], [5.845, 9.921, 19.814], [9.4, 5.686, 16.016], [0.755, 1.241, 16.448], [7.751, 1.848, 13.924], [3.98, 4.988, 15.65], [5.876, 5.284, 16.002], [3.597, 0.605, 18.986], [8.749, 9.892, 15.078], [5.142, 7.228, 15.102]]}, "structure_after_r2SCAN": {"cell_angstrom": [10.5, 10.5, 31.0], "elements": "Si O O Si Si Si Si O O Si Si O Si O O O O O O Si O O Si O O O O Si O Si O Si O O O O O O Si O O O Si O Si O Si Si O Si O Si Si O O Si O O O O O O O Si O Si O O O O O O O O O O Hf O O O O O O Hf Hf O Hf Hf Hf Hf O Hf O O Hf Hf Hf O O O O O O Hf Hf O O O O O O O Hf O O Hf O O O O O Hf O Hf O O O O O O O Hf O Hf O Hf Hf O O O Hf O Hf Hf Mg O O Nb Mg O O O O Nb Nb Mg O O O Mg Mg O O O Nb O O O O Nb Mg O O Nb O O O", "tags": "111001111100101010001101100110101000101010111000011100101001101101110101111211211211111112111211211121221121112122111221211122121221121121112211111111111111111111111111111111111", "positions_angstrom": [[8.542, 3.29, 13.877], [3.304, 4.938, 10.436], [3.199, 6.521, 12.565], [3.596, 3.694, 6.597], [5.059, 10.08, 8.417], [6.698, 4.457, 11.923], [2.364, 2.603, 14.471], [8.692, 9.981, 12.01], [0.812, 10.097, 11.982], [3.164, 6.445, 11.0], [6.963, 6.134, 8.184], [6.933, 4.547, 8.475], [10.039, 9.596, 11.12], [4.485, 0.013, 5.206], [3.518, 9.656, 14.734], [4.47, 0.942, 7.721], [3.426, 9.546, 12.175], [0.477, 1.61, 7.864], [4.698, 9.013, 7.269], [1.615, 8.083, 7.056], [1.49, 1.147, 14.27], [10.164, 5.942, 9.327], [4.222, 6.594, 6.55], [0.368, 5.485, 11.797], [7.698, 3.836, 10.788], [10.227, 4.294, 7.206], [6.672, 10.283, 8.583], [0.947, 8.076, 15.686], [5.26, 0.854, 11.729], [5.058, 1.201, 6.204], [9.833, 3.323, 12.916], [3.952, 9.093, 5.805], [9.987, 10.382, 9.699], [4.401, 7.62, 5.269], [2.312, 8.982, 5.847], [0.42, 6.954, 6.983], [9.982, 7.972, 11.001], [8.428, 6.353, 7.482], [3.019, 3.715, 9.476], [5.656, 6.439, 7.292], [4.435, 7.17, 10.288], [4.059, 3.789, 8.145], [4.768, 9.834, 11.36], [3.408, 2.418, 10.422], [7.171, 3.237, 9.356], [4.502, 2.638, 5.753], [7.608, 0.792, 7.684], [0.862, 3.185, 7.681], [8.03, 2.126, 8.556], [5.951, 7.258, 10.79], [9.185, 1.292, 16.791], [0.317, 6.621, 10.634], [9.959, 5.845, 7.722], [2.048, 3.235, 6.581], [5.987, 8.731, 11.559], [10.395, 0.1, 8.118], [6.918, 7.106, 9.498], [1.39, 3.783, 9.108], [3.802, 5.15, 5.948], [4.345, 9.837, 9.805], [4.008, 8.949, 17.214], [8.996, 0.065, 7.255], [1.838, 3.768, 13.414], [4.916, 2.286, 11.015], [0.916, 9.347, 7.857], [0.429, 4.537, 13.103], [5.845, 2.404, 9.706], [6.074, 10.153, 14.286], [6.688, 1.162, 6.368], [1.828, 7.102, 10.337], [2.917, 7.122, 7.465], [7.435, 4.344, 13.346], [3.79, 10.218, 21.965], [8.01, 7.156, 19.312], [9.158, 9.709, 20.938], [6.645, 0.259, 25.737], [2.32, 9.525, 18.225], [7.541, 6.081, 15.492], [8.575, 6.035, 24.097], [8.732, 1.772, 21.235], [3.883, 2.206, 14.312], [9.839, 3.995, 23.355], [8.978, 3.678, 15.366], [7.204, 10.429, 21.049], [2.302, 4.944, 16.966], [2.994, 5.918, 18.491], [2.436, 2.243, 19.7], [7.052, 6.121, 20.864], [0.06, 2.375, 22.386], [5.173, 5.836, 24.606], [0.274, 6.003, 20.278], [5.354, 2.326, 22.756], [8.672, 4.848, 17.624], [3.486, 9.427, 24.565], [4.62, 8.664, 21.064], [10.243, 5.936, 22.744], [7.512, 7.614, 23.39], [3.661, 2.385, 21.568], [1.823, 2.987, 15.967], [3.276, 5.141, 20.847], [6.557, 4.837, 25.58], [1.035, 8.005, 18.781], [0.277, 7.536, 23.861], [5.405, 9.878, 24.546], [2.224, 6.809, 20.268], [6.623, 8.54, 21.77], [7.319, 2.702, 23.647], [6.235, 6.104, 22.793], [4.158, 2.969, 18.872], [3.373, 7.491, 22.168], [1.897, 2.498, 23.481], [0.724, 8.145, 21.384], [2.649, 0.57, 23.309], [5.971, 7.906, 24.717], [6.179, 4.305, 20.673], [9.796, 7.972, 19.824], [1.135, 3.513, 21.095], [6.291, 0.291, 22.929], [4.531, 4.122, 23.583], [8.825, 7.163, 21.809], [3.419, 6.567, 25.108], [2.787, 4.103, 22.435], [8.639, 4.641, 20.559], [9.878, 0.771, 19.519], [8.454, 9.293, 24.008], [9.798, 0.827, 23.452], [7.718, 0.653, 19.092], [8.81, 2.422, 25.686], [3.237, 8.466, 19.699], [1.746, 5.661, 23.074], [4.366, 1.313, 24.133], [10.266, 4.53, 18.976], [9.402, 2.708, 19.028], [8.087, 0.951, 24.567], [6.308, 3.496, 15.837], [10.168, 9.271, 22.799], [8.212, 4.078, 24.782], [6.782, 2.929, 18.475], [0.888, 0.944, 21.02], [6.172, 1.778, 20.833], [2.369, 7.694, 23.864], [1.364, 9.625, 23.613], [5.394, 1.283, 18.748], [8.042, 10.23, 17.164], [8.097, 3.002, 16.995], [1.256, 9.504, 16.441], [-0.018, 5.46, 14.365], [5.06, 8.973, 15.707], [4.604, 4.916, 19.383], [5.733, 5.651, 17.687], [1.095, 8.503, 14.083], [5.414, 6.883, 20.014], [5.375, 3.508, 11.989], [2.077, 9.972, 13.457], [7.616, 3.047, 20.119], [6.304, 7.492, 18.336], [0.406, 5.433, 17.219], [6.71, 8.68, 16.82], [2.064, 6.901, 15.866], [3.316, 6.504, 14.398], [5.535, 1.801, 15.139], [9.942, 7.532, 15.999], [1.53, 3.614, 18.515], [6.017, 0.767, 16.857], [7.801, 10.431, 13.62], [6.342, 6.026, 11.773], [9.443, 9.501, 18.402], [1.098, 0.854, 18.4], [5.728, 9.893, 19.771], [9.333, 5.684, 15.96], [0.659, 1.246, 16.408], [7.8, 1.818, 13.852], [3.905, 4.987, 15.589], [5.802, 5.266, 15.935], [3.486, 0.582, 18.976], [8.688, 9.875, 15.042], [5.08, 7.24, 15.071]]}, "run_times": ["melt and quench of 2 cells with the learned potential PET-MAD, 64 runs (177 atoms): 2,523 to 6,088 s each on 4 vCPUs (AMD EPYC, Intel Xeon).", "r²SCAN relaxation, 128 runs (177 atoms): 108 to 919 s each on 16 vCPUs (AMD EPYC, Intel Xeon).", "HSE06 single point, 4 runs (177 atoms): 481 to 632 s each on 16 vCPUs (AMD EPYC)."]}